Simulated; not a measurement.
{"formula": "Ag4ZnGa", "space_group": "Pmm2", "property": "electric field gradients and quadrupole couplings", "method": {"name": "r²SCAN", "program": "dft", "known_error": "In our tests on 74 crystals, 83 quadrupole couplings of various elements lay typically 10% from the measured ones, and within 25% four times in five, though small ones can be far off."}, "notes": ["The gradients are for atoms at rest. Vzz is the tensor's principal value of largest size. A coupling is the size of eQVzz/h, for the isotope's tabulated quadrupole moment Q (Stone, IAEA, INDC(NDS)-0833, 2021). A site's number counts its element's sites in the structure's order."], "caution": "Some of these results are doubtful; see the notes after them.", "structure": {"cell": {"a": 2.842, "b": 4.492, "c": 7.812}, "sites": [["Ag", "1a", 0, 0, 0], ["Ag", "1b", 0, 0.5, 0.498], ["Ag", "1c", 0.5, 0, 0.6614], ["Ag", "1d", 0.5, 0.5, 0.1699], ["Zn", "1a", 0, 0, 0.3315], ["Ga", "1b", 0, 0.5, 0.8323]], "relaxed_in": "r²SCAN", "starting_structure": "a calculated one from the Alexandria database"}, "values": {"sites": {"Ag1": {"Vzz_1e21_V_per_m2": null}, "Ag2": {"Vzz_1e21_V_per_m2": null}, "Ag3": {"Vzz_1e21_V_per_m2": -2.55, "asymmetry": 0.26}, "Ag4": {"Vzz_1e21_V_per_m2": -2.52, "asymmetry": 0.37}, "Zn": {"Vzz_1e21_V_per_m2": 3.02, "asymmetry": 0.15, "isotope": "67Zn", "quadrupole_coupling_size_MHz": 8.91, "highest_NQR_line_MHz": 2.66}, "Ga": {"Vzz_1e21_V_per_m2": 4.37, "asymmetry": 0.23, "Vzz_axis": "along a (towards a neighbouring Ga)", "isotope": "69Ga", "quadrupole_coupling_size_MHz": 18.1, "highest_NQR_line_MHz": 9.11}}}, "ground_state": {"method": "r²SCAN", "program": "dft", "energy_above_hull_meV_per_atom": 34, "magnetic_order": "none"}, "notes_on_the_results": {"notes": ["In 10²¹ V/m², Vzz comes out as +0.34 (asymmetry 0.15) at Ag1 and +0.39 (asymmetry 0.76) at Ag2. That isn't given as a value, since it changes much with the k-points.", "At Ga, a coarser mesh of k-points changes the gradient by 9%.", "By Löwdin's projections, Ga's p orbital along the axis of Vzz holds 0.74 electrons, and the two across it 0.95 each on average. These counts move charge from anions to cations, so they compare only between sites with like neighbours, and to about 0.03 electron. In our tests such counts followed large changes of a gradient, but not always those of about 10%.", "At Ag3, Ag4 and Zn, a coarser mesh of k-points may change the gradient by up to a quarter, or by 0.04 × 10²¹ V/m² where it is small.", "The remaining notes are on the crystal's structure and ground state.", "The crystal lies 34 meV per atom above another structure of this formula, one from Alexandria in space group Pnma."]}, "run_times": {"this_property": ["r²SCAN single point with electric field gradients (6 atoms, 3,822 k-points): 48 s on 16 vCPUs (Intel Xeon).", "r²SCAN single point with electric field gradients (6 atoms, 1,848 k-points): 53 s on 4 vCPUs (AMD EPYC).", "r²SCAN single point (6 atoms, 900 k-points): 40 s on 4 vCPUs (AMD EPYC).", "Together these used 19 vCPU-minutes."]}}